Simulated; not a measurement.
{"formula": "Mg4SnSb", "space_group": "P4/mmm", "property": "Bader charges", "method": {"name": "r²SCAN, with Bader's analysis of the density", "program": "our DFT code", "known_error": "In our tests on over 100 crystals, our DFT code's and VASP's mean charges of an element differed by 0.01 e in the median, and by about 0.3 e at most, in perchlorates, where our DFT code's match a calculation with all the electrons."}, "notes": ["A Bader charge is not an oxidation state: in a salt it's usually smaller, and in an alloy it also counts how the atoms share the space.", "Our own script averages the atoms' charges, and gives any maximum of the density on a bond between two like atoms of a non-metal or metalloid to those atoms.", "Electrons between the atoms, as in an electride, count as an atom's unless the density has a maximum there.", "The values leave out spin–orbit coupling."], "values": {"mean_charges_e": {"Mg": 1.47, "Sn": -3.17, "Sb": -2.7}, "mean_basin_volumes_Å3": {"Mg": 8.8, "Sn": 62.3, "Sb": 59.6}}, "structure": {"cell": {"a": 4.807, "c": 6.805}, "sites": [["Mg", "4i", 0, 0.5, 0.242], ["Sn", "1a", 0, 0, 0], ["Sb", "1d", 0.5, 0.5, 0.5]], "relaxed_in": "r²SCAN", "starting_structure": "a calculated one from the Alexandria database"}, "ground_state": {"method": "r²SCAN", "program": "our DFT code", "energy_above_hull_meV_per_atom": 101, "magnetic_order": "none"}, "run_times": {"this_property": ["Our DFT code, r²SCAN single point with Bader charges (6 atoms, 500 k-points): 12 s on 4 vCPUs (AMD EPYC)."]}}